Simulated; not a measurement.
{"formula": "Sc2Ni3Cu", "space_group": "P6_3/mmc", "property": "optical response and colour of a metal", "method": {"name": "r²SCAN", "program": "dft", "known_error": "In our tests on 21 metals, its reflectance near 633 nm missed the measured one by 4 percentage points in the median, but by 19 to 28 in copper, TiN and AuAl₂, and in an earlier test by 38 in VN."}, "notes": ["The spectrum is that of independent particles, without local fields or spin–orbit coupling. The free electrons' damping isn't calculated, but taken as 0.1 eV. The transitions between bands are smeared by 0.1 eV, and their lifetimes, which would smooth peaks and dips, are left out.", "A reflectance is a flat surface's at normal incidence, and the colour is that of its mirror reflection in daylight. They and ε are means over polarisations. The film is free-standing and has that mean ε, and the sunlight is AM1.5G. The sphere is far smaller than the wavelength, and a value for a range is a mean over photon energy.", "The lowest plasmon is taken as the first energy at which ε₁ rises through zero with an ε₂ under 2, or under 5 if that zero is sharp. The strongest peak of energy loss can lie far higher. Over 8 eV ε₁ often grazes zero, so the plasmon can be many eV wide, and another zero could have counted. Its energy hasn't been tested against measurement."], "structure": {"cell": {"a": 4.931, "c": 7.807}, "sites": [["Sc", "4f", "1/3", "2/3", 0.0611], ["Ni", "6h", 0.8315, 0.663, 0.25], ["Cu", "2a", 0, 0, 0]], "relaxed_in": "r²SCAN", "starting_structure": "a calculated one from the Alexandria database"}, "values": {"unscreened_plasma_energy_of_free_electrons_eV": 3.22, "least_unscreened_plasma_energy_over_polarisations_eV": 2.68, "polarisation_of_plasmon_and_onset": "along c", "lowest_plasmon_eV": 9.84, "interband_onset_eV": null, "reflectance_percent": {"450 nm": 60, "550 nm": 63, "633 nm": 69, "650 nm": 69}, "permittivity_at_633_nm": {"ε1": -13, "ε2": 27}, "interband_ε2": {"0.5 eV": 88, "0.75 eV": 75, "1 eV": 42, "1.25 eV": 38, "1.5 eV": 38, "2 eV": 25, "3 eV": 11, "5 eV": 7.5}, "plasmonic_quality_−ε1/ε2_at_633_nm": 0.49, "colour_CIELAB": {"L*": 84, "a*": 3, "b*": 4, "C*": 5}, "sunlight_absorbed_by_an_opaque_piece_percent": 35, "daylight_through_a_10_nm_film_percent": 21, "width_of_hyperbolic_range_eV": 0.0, "absorption_of_a_small_sphere_in_water_um2_per_um3": {"400 to 700 nm": 16, "700 to 1350 nm": 3.8}, "mean_interband_ε2_from_800_to_2500_nm": 55}, "ground_state": {"method": "r²SCAN", "program": "dft", "energy_above_hull_meV_per_atom": 0, "magnetic_order": "none"}, "notes_on_the_results": {"notes": ["The free electrons' plasma energy is 3.22 eV (2.7 across c and 4.1 along c). The plasmon is given for light polarised along c, where the crystal conducts best. That polarisation's ε₁ first rises through zero at 1.40 eV, but with an ε₂ of 32 that is too damped to count as a plasmon. The lowest zero that is sharp, or has little loss, is the plasmon at 9.84 eV.", "Up to 8 eV, the mean ε₂ of the transitions between bands has a local peak of 93 at 0.6 eV. For light polarised along c, the ε₂ of the transitions between bands is already over 1 at 0.3 eV, the lowest energy that is looked at, so no onset is given. A clear window, in which it stays under 1 just above the plasmon, is looked for only where the plasmon lies under 5 eV.", "At 633 nm, depending on the polarisation, it reflects 70% across c and 68% along c, a contrast of 2 points.", "The absorption of a small sphere of it in water has no strong, clear peak between 0.5 and 5 eV, but rises to 70 μm² per μm³ by 5 eV. The sphere's plasmon needs ε₁ near −3.5 and a small ε₂.", "From 0.3 eV, the lowest energy that is looked at, to 0.75 eV, ε₁ is negative for one polarisation and positive for another, and that is the widest of several such stretches. But to count as hyperbolic it has to be larger in size than ε₂ in both, and no such range is 0.05 eV wide. Within that stretch it comes nearest at 0.34 eV, where ε is 32 + 86i across c and −44 + 106i along c."]}, "run_times": {"this_property": ["r²SCAN single point with independent-particle optics (12 atoms, 486 k-points, 199 bands, k·p interpolation between the k-points): 2.8 min on 4 vCPUs (AMD EPYC)."]}}